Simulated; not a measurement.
{"formula": "LiCoBO3", "space_group": "P-1", "property": "Bader charges", "method": {"name": "r²SCAN+U (U = 2.3 eV on Co), with Bader's analysis of the density", "program": "our DFT code", "known_error": "In our tests on over 100 crystals, our DFT code's and VASP's mean charges of an element differed by 0.01 e in the median, and by about 0.3 e at most, in perchlorates, where our DFT code's match a calculation with all the electrons."}, "notes": ["A Bader charge is not an oxidation state: in a salt it's usually smaller, and in an alloy it also counts how the atoms share the space.", "Our own script averages the atoms' charges, and gives any maximum of the density on a bond between two like atoms of a non-metal or metalloid to those atoms.", "The remaining notes are on the crystal's structure and ground state.", "In our tests on oxides, the gap in r²SCAN with a U missed measured ones by 0.5 eV on average, and was about as often too wide as too narrow.", "r²SCAN+U can choose the wrong magnetic order, or give one to a crystal that really has none."], "structure": {"cell": {"a": 5.112, "b": 5.109, "c": 5.995, "alpha": 62.89, "beta": 64.57, "gamma": 60.06}, "sites": [["Li", "2i", 0.1244, 0.2622, 0.1752], ["Co", "2i", 0.2528, 0.1124, 0.7235], ["B", "2i", 0.42, 0.5781, 0.2384], ["O", "2i", 0.1758, 0.8634, 0.184], ["O", "2i", 0.2933, 0.4318, 0.7952], ["O", "2i", 0.3783, 0.295, 0.3189]], "relaxed_in": "r²SCAN+U (U = 2.3 eV on Co)", "starting_structure": "a calculated one from the Alexandria database"}, "values": {"mean_charges_e": {"Li": 0.89, "Co": 1.39, "B": 2.41, "O": -1.57}, "mean_basin_volumes_Å3": {"Li": 2.9, "Co": 10.5, "B": 1.5, "O": 14.4}}, "ground_state": {"method": "r²SCAN+U", "program": "our DFT code", "energy_above_hull_meV_per_atom": 0, "magnetic_order": "antiferromagnetic"}, "run_times": {"this_property": ["Our DFT code, r²SCAN+U single point with Bader charges (24 atoms, 192 k-points, spin-polarised): 57 s on 16 vCPUs (Intel Xeon)."]}}